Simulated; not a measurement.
{"formula": "Ca2N2F", "space_group": "C2/c", "property": "orbital make-up of the electronic states", "method": {"name": "r²SCAN, with Löwdin's projections of the states", "program": "our DFT code", "known_error": "In our tests on 61 crystals, our DFT code and VASP agreed within 0.05 eV on a centre and 1 point on a share nine times in ten, but another choice of orbitals often changes a share by 10 to 60% of itself, and typically moves a centre by 0.1 eV, or by 0.3 for an early metal's d and 0.7 for a metal's p."}, "notes": ["Our DFT code projects the states on free atoms' orbitals, made orthogonal by Löwdin's method, and our own script averages over energy, so counts and shares are approximate.", "A shell's centre is the mean energy of the middle 80% of its filled states, over all its element's atoms, and its marks are the means around their 10% and 90% points. Its count includes its share of the bonds, so a formally empty shell has one too.", "What a shell has below the lowest energy that is counted, as in the 2s bands of N, O and F, is left out, so its count can be short.", "Energies are from the Fermi level, and states are counted down to −12 eV. A shell may have gaps between its marks, so its centre is a mean and needn't be a level. Weight in a distant band can pull a mark far out, and the centre too.", "Densities of states are of both spins, and are converged to about 5%, except beside narrow peaks and in dips. Those at the Fermi level are averaged over about 0.1 eV, so beside a steep edge they take in its tail.", "The rest of the states lies in shells that aren't named, such as most elements' outer s, or in no orbital, as between the atoms. Most metals' empty p shells aren't projected on, so their neighbours' counts and shares take in part of that weight.", "The empty d shell of Ca is projected on for the shares, and not for the counts.", "The d shell of Ca is wide enough to take in part of the neighbours' states, so its weight at the Fermi level can be too high."], "values": {"filled_shells": {"N 2p": {"electrons_per_atom": 4.0, "centre_eV": -4.69, "lower_mark_eV": -7.7, "upper_mark_eV": -0.6}, "F 2p": {"electrons_per_atom": 5.8, "centre_eV": -7.2, "lower_mark_eV": -7.6, "upper_mark_eV": -6.8}}, "states_at_the_fermi_level_per_eV_per_atom": 0.23, "mean_states_per_eV_per_atom_in_ranges_from_the_fermi_level": {"−1.5 to 0 eV": 0.38, "−0.3 to 0 eV": 0.23, "0 to 0.3 eV": 0.31, "0 to 1.5 eV": 0.13}, "shares_at_the_fermi_level_percent": {"N 2p": 74, "Ca 3d": 22, "F 2p": 1, "the rest": 4}, "states_at_the_fermi_level_per_eV_per_atom_of_its_element": {"Ca 3d": 0.13, "N 2p": 0.43, "F 2p": 0.007}}, "structure": {"cell": {"a": 12.488, "b": 4.065, "c": 6.13, "beta": 108.46}, "sites": [["Ca", "8f", 0.1397, 0.1736, 0.1146], ["N", "8f", 0.2186, 0.3738, 0.516], ["F", "4e", 0, 0.9319, 0.25]], "relaxed_in": "r²SCAN", "starting_structure": "a calculated one from the Alexandria database"}, "ground_state": {"method": "r²SCAN", "program": "our DFT code", "energy_above_hull_meV_per_atom": 72, "magnetic_order": "none"}, "notes_on_the_results": {"notes": ["Within 1.5 eV of the Fermi level the density of states, per eV and atom and averaged over about 0.1 eV, is highest (0.77) at −0.80 eV. It stays above half of that from −1.03 to −0.38 eV. Unaveraged, it is under 0.002, as in a gap or a very light band, from about +0.62 to +1.52 eV."]}, "run_times": {"this_property": ["Our DFT code, r²SCAN single point with density of states, 2 runs (10 atoms, 486 k-points, 3,468-point k-mesh for the density of states): 33 to 34 s each on 16 vCPUs (AMD EPYC).", "Of these, the runs added for the analysis of the shells (methods run: r²SCAN) used 9.1 vCPU-minutes.", "Of these, the runs added for the analysis of the Fermi level (methods run: r²SCAN) used 8.8 vCPU-minutes.", "A calculation may also rest on runs that weren't added for it."]}}